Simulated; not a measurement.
{"formula": "Mn3Co", "space_group": "I4/mmm", "property": "surface energy and work function", "of": {"face": "(1 0 1)", "termination": "half a plane of Mn, with Mn at 0.50 Å, Mn at 0.96 Å and Co at 1.45 Å beneath it as cut"}, "method": {"name": "r²SCAN on a slab", "program": "dft", "known_error": "In our r²SCAN tests on four faces of Fe and Ni, work functions were 0.25 to 1.0 eV too low, and Fe's mean surface energy matched measurement; other magnets' are untested."}, "notes": ["The slab was started in the crystal's magnetic order, and no other was tried at the face.", "The surface stress is rough: in our test on one face of a metal, it went from 0.8 to 1.9 N/m with the mesh and the thickness.", "The moments are sizes, for each element's outermost atoms, however deep those lie. Each is within a sphere whose radius is about 0.4 of its atom's shortest bond, so a change in that bond at the face changes the value by that alone.", "The cut leaves half of one plane on each side, and a face that ends in a whole plane can have very different values.", "The cut breaks 37.1 Mn–Mn (2.53 to 2.85 Å) and 29.7 Mn–Co (2.56 to 2.86 Å) bonds per nm², for the two new faces together.", "The slab is bare and stoichiometric. A learned potential (PET-OMat) chose its cut and starting positions, from which r²SCAN relaxed it. A reconstruction may have been missed, and no other thickness was tried.", "The remaining notes are on the crystal's structure and ground state.", "r²SCAN puts the magnetic metals Cr, Fe and Co too low in energy beside many of their compounds, so one that has been made can seem unstable, most of all where that element is among its competing phases.", "r²SCAN can give a metal moments that are too large, or that the real one lacks, and can choose the wrong order.", "r²SCAN's large moments on Mn made several metals' volumes over 5% too large in our tests."], "caution": "The crystal's structure or ground state is in some doubt; see the notes after the results.", "structure": {"cell": {"a": 4.038, "c": 12.724}, "sites": [["Mn", "4c", 0, 0.5, 0], ["Mn", "4d", 0, 0.5, 0.25], ["Mn", "4e", 0, 0, 0.1302], ["Co", "4e", 0, 0, 0.3769]], "relaxed_in": "r²SCAN", "starting_structure": "a calculated one from the Alexandria database", "slab": {"atoms": 64, "thickness_A": 15.4, "surface_cell": {"a": 4.04, "b": 13.35, "gamma": 90.0}}}, "values": {"surface_energy_J_per_m2": 2.18, "work_function_eV": 4.0, "tensile_surface_stress_averaged_over_directions_N_per_m": 1.2, "outer_atoms_move_out_from_slab_middle_A": {"Mn": -0.11}, "moment_within_spheres_of_topmost_atoms_μB": {"Mn": 3.88, "Co": {"least": 1.31, "greatest": 1.85}}, "their_moment_within_spheres_in_the_crystal_μB": {"Mn": 3.49, "Co": 1.6}}, "ground_state": {"method": "r²SCAN", "program": "dft", "energy_above_hull_meV_per_atom": 71, "magnetic_order": "ferrimagnetic"}, "notes_on_the_results": {"notes": ["Another cut of this face gives 2.2 J/m², as the mean of its two sides.", "Another cut of this face gives 2.16 J/m², as the mean of its two sides.", "The remaining notes are on the crystal's structure and ground state.", "The crystal's relaxation moved far from the starting structure.", "Another structure of this formula, one from the Materials Project in space group Cmcm, lies 7 meV per atom below the crystal."]}, "run_times": {"this_property": ["The learned potential PET-OMat, first guess at the structure, which DFT may not use (8 atoms): 9 s on 4 vCPUs (Intel Xeon).", "The learned potential PET-OMat, screening and relaxations of candidate slabs, 3 runs (at most 96 atoms): from 26 s (1 face) to 98 s (14 faces) on 16 vCPUs, summing to 2.8 min.", "r²SCAN relaxation in a fixed cell, 6 runs (spin-polarised, cell with vacuum): from 49 s (16 atoms, 81 k-points, 5 steps) to 8.1 min (64 atoms, 27 k-points, 10 steps) on 16 vCPUs (Intel Xeon), summing to 28 min.", "r²SCAN single point, 10 runs (spin-polarised): from 50 s (16 atoms, 196 k-points, cell with vacuum) to 6.6 min (64 atoms, 70 k-points, cell with vacuum) on 16 vCPUs (Intel Xeon), summing to 30 min.", "Together these used 16 vCPU-hours.", "These runs were for 6 cuts of its faces together."]}}